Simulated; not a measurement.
{"formula": "TlV5S8", "space_group": "Cm", "property": "a calculation that gave no result", "of": {"calculation": "a search for hops in a learned potential", "settings": {"ion": "Tl", "by": "interstitial"}}, "method": {"name": "a search for hops in a learned potential, for the crystal as relaxed in r²SCAN", "program": "UPET 0.3.1, and the DFT code"}, "notes": ["The remaining notes are on the crystal's structure and ground state.", "r²SCAN can choose the wrong magnetic order, or give one to a crystal that really has none."], "caution": "The crystal's structure or ground state is in some doubt; see the notes after the results.", "structure": {"cell": {"a": 17.69, "b": 3.495, "c": 8.598, "beta": 105.21}, "sites": [["Tl", "2a", 0, 0, 0], ["V", "2a", 0.1534, 0, 0.4715], ["V", "2a", 0.2067, 0, 0.8414], ["V", "2a", 0.4902, 0, 0.4981], ["V", "2a", 0.7841, 0, 0.1401], ["V", "2a", 0.8462, 0, 0.5097], ["S", "2a", 0.0718, 0, 0.6522], ["S", "2a", 0.2594, 0, 0.3322], ["S", "2a", 0.3327, 0, 0.0032], ["S", "2a", 0.4116, 0, 0.6785], ["S", "2a", 0.5799, 0, 0.3169], ["S", "2a", 0.6586, 0, 0.9797], ["S", "2a", 0.7372, 0, 0.6525], ["S", "2a", 0.9214, 0, 0.3272]], "relaxed_in": "r²SCAN", "starting_structure": "a measured one from the Crystallography Open Database"}, "ground_state": {"method": "r²SCAN", "program": "dft", "energy_above_hull_meV_per_atom": 0, "magnetic_order": "ferrimagnetic"}, "notes_on_the_results": {"notes": ["No barrier is given for interstitial Tl, since in the learned potential PET-OMat the defect relaxes in ways that differ by 0.24 eV on like sites. So DFT had no sound path to calculate. The search ran in the learned potential PET-OMat, in a supercell of 56 atoms that repeats every 10.3 Å, with the crystal's lattice held. The interstitial and its saddles were then relaxed again in a cell of 280 atoms (17.9 Å), whose energies are given. The potential has no notion of charge. In PET-OMat the perfect supercell is slightly unstable: relaxed from small random shifts, its atoms end up to 0.23 Å from their sites, and its energy falls by 3.3 meV per atom, or 0.18 eV in all. The hops are those of the distorted supercell, with one of each kind standing for the rest. The interstitial can rest in several forms. Form A is a pair of Tl atoms 2.95 Å apart that share one Tl site. Form B, which is 0.11 eV lower, is a pair of Tl atoms 3.03 Å apart that share one Tl site. Form C, which is 0.05 eV higher, is a pair of Tl atoms 2.91 Å apart that share one Tl site. Energies are counted from the interstitial's lowest form. The interstitial's lowest hops are one from form A to form C, in which 3 atoms move together, by 1.62, 1.28 and 1.13 Å, with its saddle at 0.16 eV; one from form A to form C, in which 3 atoms move together, by 1.69, 1.31 and 1.30 Å, at 0.16 eV; one from form B to form A, in which 3 atoms move together, by 2.69, 1.50 and 1.28 Å, at 0.37 eV in the smaller cell; one from form A to form C, in which the interstitial only turns in place, 2 atoms moving by 1.89 and 1.79 Å, at 0.39 eV in the smaller cell; one from form B to form C, in which 3 atoms move together, by 2.59, 1.50 and 1.30 Å, at 0.39 eV in the smaller cell. A saddle that is given only for the smaller cell couldn't be followed into the larger. Of 9 candidate hops, 7 were followed to a saddle, and 2 of those proved to be several hops in a row. As the potential relaxes them, without DFT, the hops that it followed to a saddle cross the crystal along b at 0.16 eV, which fails a check and may be far off. That figure doesn't count as a value. Every barrier, place, length and energy here, but the perfect crystal's, comes from structures that the learned potential relaxed and DFT didn't. Within one search, any second potential only recalculates the energies, with no atom moved, and its figures aren't given here.", "The remaining notes are on the crystal's structure and ground state.", "Its volume ends 8% larger than in the measured structure from which it began, which is beyond the usual error.", "The crystal's relaxation began in space group C2 with 14 atoms in the primitive cell, and didn't keep that symmetry.", "Calculated moments can open a gap as narrow as this crystal's in one that is really a metal, as r²SCAN's do in TaSe₂, though a real gap may also be wider."]}, "run_times": {"this_calculation": ["The learned potential PET-OMat, relaxations and nudged elastic bands for an interstitial's hops, then single points of the smaller cell in MACE-MPA-0 (57 atoms, at least 7 paths, minima and saddles relaxed again with 281 atoms): 8.9 min on 16 vCPUs (AMD EPYC)."]}}